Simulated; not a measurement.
{"formula": "Y2InGe2", "space_group": "P4/mbm", "property": "orbital make-up of the electronic states", "method": {"name": "r²SCAN, with Löwdin's projections of the states", "program": "our DFT code", "known_error": "In our tests on 61 crystals, our DFT code and VASP agreed within 0.05 eV on a centre and 1 point on a share nine times in ten, but another choice of orbitals often changes a share by 10 to 60% of itself, and typically moves a centre by 0.1 eV, or by 0.3 for an early metal's d and 0.7 for a metal's p."}, "notes": ["Our DFT code projects the states on free atoms' orbitals, made orthogonal by Löwdin's method, and our own script averages over energy, so counts and shares are approximate.", "A shell's centre is the mean energy of the middle 80% of its filled states, over all its element's atoms, and its marks are the means around their 10% and 90% points. Its count includes its share of the bonds, so a formally empty shell has one too.", "Energies are from the Fermi level, and states are counted down to −17 eV. A shell may have gaps between its marks, so its centre is a mean and needn't be a level. Weight in a distant band can pull a mark far out, and the centre too.", "Densities of states are of both spins, and are converged to about 5%, except beside narrow peaks and in dips. Those at the Fermi level are averaged over about 0.1 eV, so beside a steep edge they take in its tail.", "The rest of the states lies in shells that aren't named, such as most elements' outer s, or in no orbital, as between the atoms. Most metals' empty p shells aren't projected on, so their neighbours' counts and shares take in part of that weight.", "The d shell of Y is wide enough to take in part of the neighbours' states, so its weight in the filled states and at the Fermi level can be too high.", "These states are calculated without spin–orbit coupling, which would split In 5p."], "values": {"filled_shells": {"Y 4d": {"electrons_per_atom": 2.1, "centre_eV": -2.59, "lower_mark_eV": -7.7, "upper_mark_eV": -0.5}, "In 5s": {"electrons_per_atom": 1.2, "centre_eV": -5.74, "lower_mark_eV": -9.1, "upper_mark_eV": -0.9}, "In 5p": {"electrons_per_atom": 2.0, "centre_eV": -3.39, "lower_mark_eV": -8.8, "upper_mark_eV": -1.1}, "Ge 4s": {"electrons_per_atom": 1.3, "centre_eV": -8.99, "lower_mark_eV": -10.8, "upper_mark_eV": -4.3}, "Ge 4p": {"electrons_per_atom": 2.9, "centre_eV": -3.12, "lower_mark_eV": -6.7, "upper_mark_eV": -1.2}}, "states_at_the_fermi_level_per_eV_per_atom": 0.45, "mean_states_per_eV_per_atom_in_ranges_from_the_fermi_level": {"−1.5 to 0 eV": 0.38, "−0.3 to 0 eV": 0.46, "0 to 0.3 eV": 0.38, "0 to 1.5 eV": 0.58}, "shares_at_the_fermi_level_percent": {"Y 4d": 51, "Ge 4p": 19, "In 5s": 10, "In 5p": 10, "Ge 4s": 5, "the rest": 5}, "states_at_the_fermi_level_per_eV_per_atom_of_its_element": {"Y 4d": 0.57, "In 5s": 0.23, "In 5p": 0.22, "Ge 4s": 0.061, "Ge 4p": 0.21}}, "structure": {"cell": {"a": 7.367, "c": 4.203}, "sites": [["Y", "4g", 0.1786, 0.6786, 0], ["In", "2b", 0, 0, 0.5], ["Ge", "4h", 0.3793, 0.8793, 0.5]], "relaxed_in": "r²SCAN", "starting_structure": "a calculated one from the Materials Project"}, "ground_state": {"method": "r²SCAN", "program": "our DFT code", "energy_above_hull_meV_per_atom": 0, "magnetic_order": "none"}, "notes_on_the_results": {"notes": ["Within 1.5 eV of the Fermi level the density of states, per eV and atom and averaged over about 0.1 eV, is highest (0.89) at +1.20 eV. Within 1.5 eV of the Fermi level it is lowest (0.19) at −0.70 eV."]}, "run_times": {"this_property": ["Our DFT code, r²SCAN single point with density of states (10 atoms, 225 k-points, 1,296-point k-mesh for the density of states): 15 s on 16 vCPUs (AMD EPYC)."]}}